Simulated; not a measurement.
{"formula": "C18H16N2O", "space_group": "P-1", "property": "relaxed structure and formation energy", "method": {"name": "r²SCAN+rVV10", "program": "dft", "known_error": "On molecular and organic crystals with hydrogen in our tests, none with a Hubbard U, it put 14 formation energies 0.1 eV per atom below their measured enthalpies, and made volumes 5% too small, on average. Its competing phases and elements may have used any of our builds. Put on one zero, their energies agreed within 0.13 meV per atom in nine of ten, but about one magnetic run in fifty ended in another state."}, "notes": ["The hull is built from a list of measured and predicted phases of these elements, in the same method. Most of those were relaxed by a learned potential and then loosely by DFT, which in a few left the potential's cell as it was.", "The formation energy leaves out zero-point energy, which matters with so much hydrogen.", "The cohesive energy is relative to free atoms, and not to free molecules.", "An organic compound can lie far above the hull and still keep, since its bonds change only over high barriers.", "The groups are judged by their atoms' distances, and leave out bonds to metals.", "A label such as C1 counts that element's sites, in the structure's order.", "The formation energy is relative to graphite, H₂ molecules, O₂ molecules and N₂ molecules.", "Our list of phases has no other structure of this formula, so none was compared.", "In a crystal of molecules, the gap in r²SCAN+rVV10 was typically 35 to 45% narrower than by G₀W₀ in our tests."], "structure": {"cell": {"a": 8.883, "b": 9.086, "c": 9.54, "alpha": 84.98, "beta": 71.24, "gamma": 65.11}, "sites": [["C", "2i", 0.016, 0.2363, 0.186], ["C", "2i", 0.0559, 0.1629, 0.3106], ["C", "2i", 0.0855, 0.8187, 0.1417], ["C", "2i", 0.1501, 0.2465, 0.0661], ["C", "2i", 0.1506, 0.5802, 0.2591], ["C", "2i", 0.2296, 0.0957, 0.3111], ["C", "2i", 0.2597, 0.7956, 0.0914], ["C", "2i", 0.2708, 0.0102, 0.4389], ["C", "2i", 0.2691, 0.396, 0.5254], ["C", "2i", 0.3284, 0.5477, 0.2197], ["C", "2i", 0.3178, 0.3723, 0.6674], ["C", "2i", 0.3533, 0.1174, 0.1852], ["C", "2i", 0.3827, 0.6577, 0.1293], ["C", "2i", 0.4211, 0.8855, 0.4451], ["C", "2i", 0.4183, 0.8192, 0.5943], ["C", "2i", 0.4178, 0.1925, 0.6849], ["C", "2i", 0.4302, 0.3311, 0.3933], ["C", "2i", 0.4541, 0.4038, 0.2632], ["H", "2i", 0.016, 0.073, 0.882], ["H", "2i", 0.0456, 0.8478, 0.5941], ["H", "2i", 0.116, 0.7178, 0.819], ["H", "2i", 0.124, 0.3004, 0.9655], ["H", "2i", 0.1043, 0.4925, 0.3199], ["H", "2i", 0.1639, 0.0477, 0.5431], ["H", "2i", 0.187, 0.3312, 0.5327], ["H", "2i", 0.1911, 0.5243, 0.5143], ["H", "2i", 0.1989, 0.4222, 0.7621], ["H", "2i", 0.2979, 0.8838, 0.0236], ["H", "2i", 0.3292, 0.1333, 0.6969], ["H", "2i", 0.3965, 0.439, 0.6645], ["H", "2i", 0.4162, 0.6503, 0.8177], ["H", "2i", 0.4879, 0.0762, 0.1825], ["H", "2i", 0.4517, 0.1744, 0.7873], ["H", "2i", 0.5194, 0.6368, 0.0901], ["O", "2i", 0.2936, 0.8873, 0.7058], ["N", "2i", 0.0318, 0.7114, 0.2219], ["N", "2i", 0.3154, 0.1914, 0.0664]], "relaxed_in": "r²SCAN+rVV10", "before_relaxation": {"source": "a measured one from the Crystallography Open Database", "space_group": "P-1", "cell": {"a": 9.054, "b": 9.345, "c": 9.725, "alpha": 81.71, "beta": 70.1, "gamma": 64.45}, "sites": [["C", "2i", 0.0111, 0.2415, 0.1899], ["C", "2i", 0.0531, 0.1662, 0.3137], ["C", "2i", 0.0815, 0.8219, 0.1461], ["C", "2i", 0.1407, 0.2548, 0.0693], ["C", "2i", 0.1518, 0.5784, 0.2566], ["C", "2i", 0.225, 0.1016, 0.3128], ["C", "2i", 0.2518, 0.8034, 0.0959], ["C", "2i", 0.2692, 0.0153, 0.4417], ["C", "2i", 0.279, 0.3951, 0.523], ["C", "2i", 0.3264, 0.5497, 0.2159], ["C", "2i", 0.3359, 0.3662, 0.6592], ["C", "2i", 0.3449, 0.1256, 0.1852], ["C", "2i", 0.3765, 0.6644, 0.1301], ["C", "2i", 0.4162, 0.8902, 0.4479], ["C", "2i", 0.4187, 0.8223, 0.5975], ["C", "2i", 0.4284, 0.1882, 0.6825], ["C", "2i", 0.4333, 0.3304, 0.3888], ["C", "2i", 0.4535, 0.4024, 0.2579], ["H", "2i", 0.006, 0.084, 0.876], ["H", "2i", 0.033, 0.845, 0.599], ["H", "2i", 0.105, 0.716, 0.812], ["H", "2i", 0.114, 0.308, 0.977], ["H", "2i", 0.114, 0.493, 0.308], ["H", "2i", 0.178, 0.047, 0.535], ["H", "2i", 0.201, 0.343, 0.536], ["H", "2i", 0.211, 0.512, 0.513], ["H", "2i", 0.232, 0.413, 0.745], ["H", "2i", 0.285, 0.888, 0.036], ["H", "2i", 0.343, 0.145, 0.6982], ["H", "2i", 0.416, 0.418, 0.649], ["H", "2i", 0.435, 0.642, 0.815], ["H", "2i", 0.466, 0.088, 0.18], ["H", "2i", 0.466, 0.165, 0.771], ["H", "2i", 0.494, 0.649, 0.0961], ["O", "2i", 0.301, 0.8888, 0.7076], ["N", "2i", 0.0302, 0.7107, 0.2235], ["N", "2i", 0.3056, 0.2008, 0.0659]]}}, "values": {"formation_energy_eV_per_atom": -0.027, "energy_above_hull_meV_per_atom": 209, "cohesive_energy_eV_per_atom": 5.12, "band_gap_eV": 2.14, "gap_is_direct": false, "least_direct_gap_eV": 2.18, "density_g_per_cm3": 1.39, "volume_Å3_per_atom": 8.92, "magnetic_order": "none", "covalent_groups_of_non_metals_per_formula_unit": {"C18H16N2O": 1}, "dimensions_of_bonding": 0, "is_polar": false, "nearest_neighbours_Å": {"C–H": 1.08, "C–O": 1.23, "C–N": 1.33, "C–C": 1.35}, "neighbours": {"C1, C2, C7, C8, C13 and C18": "1 H at 1.08 to 1.09 Å and 2 C at 1.35 to 1.45 Å (C–C–C 119 to 129°)", "C3, C4, C5 and C12": "1 H at 1.08 to 1.09 Å, 1 N at 1.33 to 1.34 Å and 1 C at 1.39 to 1.41 Å (N–C–C 123 to 124°)", "C6 and C10": "3 C at 1.40 to 1.45 Å", "C9, C11 and C16": "2 H at 1.09 to 1.10 Å (106 to 108° apart) and 2 C at 1.50 to 1.52 Å (C–C–C 110 to 112°)", "C14 and C17": "3 C at 1.35 to 1.50 Å", "C15": "1 O at 1.23 Å and 2 C at 1.49 Å", "H1, H2, H3, H4, H5, H6, H7, H8, H9, H10, H11, H12, H13, H14, H15 and H16": "1 C at 1.08 to 1.10 Å", "O": "1 C at 1.23 Å", "N1 and N2": "2 C at 1.33 to 1.34 Å (118° apart)"}, "lowest_mixture_of_other_formulas": [{"formula": "C", "share_of_atoms": 0.432}, {"formula": "CH4", "space_group": "I-43m", "share_of_atoms": 0.27, "formation_energy_eV_per_atom": -0.258, "structure_is_from": "the Materials Project"}, {"formula": "NH3·H2O", "space_group": "Pbca", "share_of_atoms": 0.189, "formation_energy_eV_per_atom": -0.675}, {"formula": "NH3", "space_group": "P2_13", "share_of_atoms": 0.108, "formation_energy_eV_per_atom": -0.365, "structure_is_from": "the Materials Project"}], "energy_above_that_mixture_meV_per_atom": 209}, "measured": ["Measured at 120 K: a = 9.054 Å, b = 9.345 Å, c = 9.725 Å, α = 81.71°, β = 70.10° and γ = 64.45° (CrystEngComm, 2004; COD 7204856). The relaxed volume is 5.4% smaller. In the measured cell, the relaxed fractional coordinates put every atom but H within 0.15 Å of its measured place, and every H within 0.27 Å. A measured place of H is often rough, above all where it was found with X-rays, which hardly see H and put it too near the atom that it is bonded to."], "notes_on_the_results": {"notes": ["DFT reaches this structure both by itself and after a learned potential has taken the relaxation's first steps. No distortion of lower symmetry was looked for, except any that an order of spins or orbitals brings, so the crystal may be unstable against one.", "Its volume ends 5% smaller than in the measured structure from which it began. The calculation leaves out thermal and zero-point expansion.", "The strongest bonds, judged by their lengths, form separate C₁₈H₁₆ON₂ groups, and the shortest contact between those is H–H at 2.20 Å. Between atoms other than H it is C–O at 3.23 Å.", "No moments survive from a start with parallel spins.", "The band gap is indirect, from the zone-boundary point k = (0.5, 0, 0) to the zone-boundary point k = (0, 0, 0.5). The least direct gap lies at the zone-boundary point k = (0, 0, 0.5). Here k is in the reciprocal axes of the conventional cell."]}, "run_times": {"relaxation_and_ground_state": ["The learned potential PET-MAD, first guess at the structure, which DFT may not use (74 atoms): 39 s on 4 vCPUs (Intel Xeon).", "r²SCAN+rVV10 single point, 2 runs (74 atoms, spin-polarised): 25 s (3×3×3 k-mesh) and 27 s (18 k-points) on 16 vCPUs.", "r²SCAN+rVV10 relaxation, 5 runs (74 atoms): from 15 s (18 k-points, 2 steps) to 32 s (18 k-points, 14 steps) on 16 vCPUs (AMD EPYC), summing to 1.9 min.", "r²SCAN+rVV10 single point with band energies, 3 runs (74 atoms, 18 k-points): from 12 s (bands at 15 k-points) to 27 s (bands at 96 k-points) on 16 vCPUs (AMD EPYC), summing to 55 s.", "Together these used 62 vCPU-minutes."]}}